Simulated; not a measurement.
{"formula": "Zr4CoZn3", "space_group": "P4/mmm", "property": "magnetocrystalline anisotropy and orbital moments", "method": {"name": "r²SCAN with spin–orbit coupling, in the projected form, by second variation, summed by tetrahedra", "program": "dft", "known_error": "On 20 ferromagnetic metals in our tests, given their measured structures and orders, it had the measured easy direction for 16 and the anisotropy constant within a factor of two for 10, but another order can reverse its sign. r²SCAN has no unique form for spins that can tilt. On 60 random magnets with small cells, in the DFT code but with smearing, older PAW data and coarser k-meshes, the spin–orbit part in its multicollinear form, which we trust less, differed from the projected form's by a median of 21%, and had the other sign for 6. In the projected form, second variation came within 10% of self-consistent runs for 56 of the 58 of those that had both."}, "notes": ["The anisotropy is for 0 K, and includes the dipolar energy. We haven't tested the orbital moments against measurements.", "An element's sites are numbered as they come in the structure.", "The remaining notes are on the crystal's structure and ground state.", "r²SCAN puts the magnetic metals Cr, Fe and Co too low in energy beside many of their compounds, so one that has been made can seem unstable, most of all where that element is among its competing phases.", "r²SCAN can give a metal moments that are too large, or that the real one lacks, and can choose the wrong order."], "values": {"anisotropy_constant_MJ_per_m3": 0.087, "anisotropy_energy_meV_per_magnetic_atom": 0.078, "easy_axis": "c", "direction_is_clear_of_the_k_point_error": true, "orbital_moments_μB": {"spins along c": {"Zr2": -0.002, "Co": 0.057}, "spins along a": {"Zr2": -0.001, "Co": 0.059}}}, "structure": {"cell": {"a": 3.28, "c": 13.328}, "sites": [["Zr", "2g", 0, 0, 0.1182], ["Zr", "2g", 0, 0, 0.3727], ["Co", "1c", 0.5, 0.5, 0], ["Zn", "1d", 0.5, 0.5, 0.5], ["Zn", "2h", 0.5, 0.5, 0.2453]], "relaxed_in": "r²SCAN", "starting_structure": "a calculated one from the Alexandria database"}, "ground_state": {"method": "r²SCAN", "program": "dft", "energy_above_hull_meV_per_atom": 12, "magnetic_order": "antiferromagnetic"}, "notes_on_the_results": {"notes": ["In the calculated order, spins are parallel out to 13.12 Å, and opposed in all of the Co–Co pairs at 13.33 Å and in none at 13.52 Å. The real crystal's pattern can be another.", "Spin–orbit coupling is added to the collinear state by second variation. In r²SCAN the spin moments within atomic spheres are Zr1 ±0.05, Zr2 ±0.04, Co ±1.64 μB.", "The easy axis is c. Spins at right angles to it, along a, cost 0.078 meV per magnetic atom more, so K = 0.087 MJ/m³, to within about 0.019 from the k-points and how they are summed.", "In meV per magnetic atom, the energy along a less that along c is made of +0.067 from spin–orbit coupling in second variation with smearing, +0.034 from removing the smearing and −0.023 from the dipolar fields between the atoms (without a sample's shape). Half the change in each element's spin–orbit energy is Zr +0.086, Co +0.006, Zn −0.027. That splits what two elements cause together equally between them, and would add up to the first part if second order were exact. The shares leave out what removing the smearing adds, so they are at best a rough guide to which element causes the anisotropy.", "Orbital moments are means over a site's atoms, projected on orthogonalised (Löwdin) atomic orbitals, in second variation, and positive where parallel to the atom's spin.", "The dipolar part is summed over the spin density of the run without spin–orbit coupling. It leaves out each atom's field on itself, taking an atom to be all the points that lie nearest to it.", "In its projected form, r²SCAN sees the spin density only along the direction that is being tested, so a tilt of the spins away from that direction has no exchange field.", "The finest k-mesh has 1,296 points. The directions' energies are summed on it by tetrahedra, which have no smearing but converge more slowly with the k-mesh. The density, the spin and orbital moments and the elements' shares have a Gaussian smearing of 0.1 eV. The PAW data and the cutoff, of 561 eV, are the defaults of the DFT code."]}, "run_times": {"this_property": ["r²SCAN single point (16 atoms, 162 k-points, spin-polarised): 23 s on 8 vCPUs (Intel Xeon).", "NumPy and SciPy, dipolar sum over the spin density: 6 s on 8 vCPUs (Intel Xeon).", "r²SCAN single point with force-theorem magnetic anisotropy, continued from the converged state, 2 runs (16 atoms, 162 k-points, spin-polarised): 92 s and 4.4 min (1,296-point k-mesh for the non-self-consistent bands) on 8 vCPUs (Intel Xeon).", "Together these used 52 vCPU-minutes."]}}